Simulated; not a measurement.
{"formula": "Cu3Sn", "space_group": "P6_3/mmc", "property": "plasma frequency and Fermi velocity", "method": {"name": "r²SCAN", "program": "The DFT code and BoltzTraP2 26.3.1", "known_error": "In our tests on 28 metals, its plasma frequencies missed the measured ones by 13% in the median and were mostly too high, most of all in the magnets Fe and FeSn, at 1.7 and 2.6 times the measured."}, "notes": ["BoltzTraP2 interpolated the bands from 171 irreducible k-points. The sums over the Fermi surface are at 300 K, without spin–orbit coupling. The plasma frequency is Drude's, unscreened. All electrons are taken to have one mean free path λ, which isn't calculated. Correlations that make electrons heavier are left out.", "The remaining notes are on the crystal's structure and ground state.", "r²SCAN puts grey tin, the reference for Sn, about 0.1 eV per atom too far below white tin, the metal (against the real difference in Mehl et al., arXiv:2010.07168). So a metal's formation energy can be about 0.1 eV too high for each Sn atom, as our fit to measured intermetallics also finds, with a wide scatter. That changes its energy above the hull only where elemental Sn is a competing phase."], "structure": {"cell": {"a": 5.518, "c": 4.264}, "sites": [["Cu", "6h", 0.8449, 0.6898, 0.25], ["Sn", "2c", "1/3", "2/3", 0.25]], "relaxed_in": "r²SCAN", "starting_structure": "a calculated one from the Materials Project"}, "values": {"plasma_frequency_eV": 7.13, "rms_fermi_velocity_1e5_m_per_s": 10.6, "resistivity_times_mean_free_path_1e-16_ohm_m2": 10.4, "lowest_plasma_frequency_eV": 7.08, "highest_plasma_frequency_eV": 7.24, "resistivity_times_mean_free_path_along_best_axis_1e-16_ohm_m2": 9.83, "resistivity_times_mean_free_path_along_worst_axis_1e-16_ohm_m2": 10.7}, "ground_state": {"method": "r²SCAN", "program": "dft", "energy_above_hull_meV_per_atom": 26, "magnetic_order": "none"}, "notes_on_the_results": {"notes": ["The plasma frequency is 7.08 eV in the ab plane and 7.24 along c, with a root mean square of 7.13.", "The resistivity times λ is 10.7 × 10⁻¹⁶ Ω m² in the ab plane and 9.83 along c, with a harmonic mean of 10.4."]}, "run_times": {"this_property": ["r²SCAN single point with band energies, 2 runs (8 atoms, 441 k-points): 18 s (bands at 72 k-points) and 28 s (bands at 171 k-points) on 4 vCPUs (AMD EPYC).", "r²SCAN single point with band energies (8 atoms, 441 k-points, bands at 320 k-points): 7 s on 16 vCPUs (AMD EPYC).", "BoltzTraP2, band interpolation and Boltzmann transport, 2 runs (8 atoms, 6 bands): 12 s (72 irreducible k-points) and 12 s (171 irreducible k-points) on 4 vCPUs (Intel Xeon).", "Together these used 6.5 vCPU-minutes."]}}